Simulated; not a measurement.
{"formula": "Ca4Cu", "space_group": "C2/m", "property": "electric field gradients and quadrupole couplings", "method": {"name": "r²SCAN", "program": "dft", "known_error": "In our tests on 74 crystals, 83 quadrupole couplings of various elements lay typically 10% from the measured ones, and within 25% four times in five, though small ones can be far off."}, "notes": ["The gradients are for atoms at rest. Vzz is the tensor's principal value of largest size. A coupling is the size of eQVzz/h, for the isotope's tabulated quadrupole moment Q (Stone, IAEA, INDC(NDS)-0833, 2021). A site's number counts its element's sites in the structure's order."], "caution": "Some of these results are doubtful; see the notes after them.", "values": {"sites": {"Ca1": {"Vzz_1e21_V_per_m2": 2.14, "asymmetry": 0.15, "isotope": "43Ca", "quadrupole_coupling_size_MHz": 2.11, "highest_NQR_line_MHz": 0.45}, "Ca2": {"Vzz_1e21_V_per_m2": 1.13, "asymmetry": 0.77, "isotope": "43Ca", "quadrupole_coupling_size_MHz": 1.11, "highest_NQR_line_MHz": 0.224}, "Ca3": {"Vzz_1e21_V_per_m2": -1.62, "asymmetry": 0.51, "isotope": "43Ca", "quadrupole_coupling_size_MHz": 1.59, "highest_NQR_line_MHz": 0.333}, "Ca4": {"Vzz_1e21_V_per_m2": 1.51, "asymmetry": 0.7, "isotope": "43Ca", "quadrupole_coupling_size_MHz": 1.49, "highest_NQR_line_MHz": 0.302}, "Cu": {"Vzz_1e21_V_per_m2": 1.94, "asymmetry": 0.97, "isotope": "63Cu", "quadrupole_coupling_size_MHz": 10.3, "highest_NQR_line_MHz": 5.9}}}, "structure": {"cell": {"a": 15.959, "b": 6.444, "c": 7.35, "beta": 112.25}, "sites": [["Ca", "4i", 0.0687, 0, 0.3566], ["Ca", "4i", 0.1625, 0, 0.9927], ["Ca", "4i", 0.3215, 0, 0.6913], ["Ca", "4i", 0.4138, 0, 0.2598], ["Cu", "4g", 0, 0.3075, 0]], "relaxed_in": "r²SCAN", "starting_structure": "a calculated one from the Alexandria database"}, "ground_state": {"method": "r²SCAN", "program": "dft", "energy_above_hull_meV_per_atom": 48, "magnetic_order": "none"}, "notes_on_the_results": {"notes": ["At Cu, a coarser mesh of k-points changes the gradient by 12%.", "By Löwdin's projections, Cu's d orbitals hold 9.78 electrons, and dxy + dx²−y² − (dxz + dyz)/2 − dz² is 0.00, with z along the axis of Vzz. These counts move charge from anions to cations, so they compare only between sites with like neighbours, and to about 0.03 electron. A positive imbalance makes Vzz more positive, but uneven p orbitals, which aren't counted, often outweigh it.", "At Ca1, Ca2, Ca3 and Ca4, a coarser mesh of k-points may change the gradient by up to a quarter, or by 0.04 × 10²¹ V/m² where it is small.", "Where the asymmetry is near 1, Vzz's sign and axis say little."]}, "run_times": {"this_property": ["r²SCAN single point with electric field gradients, 2 runs (10 atoms): 21 s (600 k-points) and 59 s (1,296 k-points) on 16 vCPUs (Intel Xeon).", "r²SCAN single point (10 atoms, 300 k-points): 20 s on 16 vCPUs (Intel Xeon).", "Together these used 27 vCPU-minutes."]}}